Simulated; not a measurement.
{"formula": "CaLaCo", "space_group": "P-3m1", "property": "altermagnetism and spin splitting", "method": {"name": "r²SCAN", "program": "dft", "known_error": "Its classing of a given order agreed with a second analysis for all 137 antiferromagnets in our tests, so it is as sure as the calculated order and structure."}, "notes": ["In the calculated order, spins are parallel out to 13.88 Å, and opposed in half of the Co–Co pairs at 13.94 Å and in 1/6 at 14.07 Å. The real crystal's pattern can be another.", "The remaining notes are on the crystal's structure and ground state.", "r²SCAN puts the magnetic metals Cr, Fe and Co too low in energy beside many of their compounds, so one that has been made can seem unstable, most of all where that element is among its competing phases.", "r²SCAN can give a metal moments that are too large, or that the real one lacks, and can choose the wrong order."], "caution": "The crystal's structure or ground state is in some doubt; see the notes after the results.", "values": {"is_altermagnet": false, "largest_spin_moment_within_a_sphere_μB": 1.65}, "structure": {"cell": {"a": 4.006, "c": 13.945}, "sites": [["Ca", "2d", "1/3", "2/3", 0.1155], ["La", "2c", 0, 0, 0.3571], ["Co", "2d", "1/3", "2/3", 0.4972]], "relaxed_in": "r²SCAN", "starting_structure": "a guess, made by putting other elements into another crystal's structure, and relaxing or resizing it with learned potentials"}, "ground_state": {"method": "r²SCAN", "program": "dft", "energy_above_hull_meV_per_atom": 20, "magnetic_order": "antiferromagnetic"}, "notes_on_the_results": {"notes": ["It isn't an altermagnet, since a translation takes one spin's atoms to the other's, which makes the two spins' bands the same at every k-point. None of the orders that were searched is one.", "The remaining notes are on the crystal's structure and ground state.", "In its magnetic order, a distortion shifts atoms by up to 0.04 Å, which is averaged out in the structure that is given."]}}